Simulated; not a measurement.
{"formula": "BaCaZnSb2", "space_group": "Cmc2_1", "property": "relaxed structure and formation energy", "method": {"name": "r²SCAN+rVV10", "program": "dft", "known_error": "On compounds with a large volume per atom in our tests, it missed measured formation enthalpies by 0.06 eV per atom and volumes by 1.7% on average. Its competing phases and elements may have used one too. Put on one zero, their energies agreed within 0.13 meV per atom in nine of ten, but about one magnetic run in fifty ended in another state."}, "notes": ["A learned potential took the relaxation's first steps, and DFT finished it. No distortion of lower symmetry was looked for, except any that an order of spins or orbitals brings, so the crystal may be unstable against one.", "The values with spin–orbit coupling rest on a further run, with no atom moved. All the others leave it out.", "The hull is built from a list of measured and predicted phases of these elements, in the same method. Most of those were relaxed by a learned potential and then loosely by DFT, which in a few left the potential's cell as it was.", "A label such as Sb1 counts that element's sites, in the structure's order.", "The formation energy is relative to bcc Ba, fcc Ca, hcp Zn and rhombohedral Sb.", "Our list of phases has no other structure of this formula, so none was compared.", "With spin–orbit coupling a gap in r²SCAN+rVV10 is usually too narrow, so it needn't be nearer the real one than the gap without."], "caution": "Some of these results are doubtful; see the notes after them.", "values": {"formation_energy_eV_per_atom": -1.043, "energy_above_hull_meV_per_atom": 0, "cohesive_energy_eV_per_atom": 3.39, "band_gap_eV": 0.35, "gap_is_direct": false, "least_direct_gap_eV": 0.55, "density_g_per_cm3": 5.19, "volume_Å3_per_atom": 31.1, "magnetic_order": "none", "formation_energy_with_spin_orbit_eV_per_atom": -1.043, "band_gap_with_spin_orbit_eV": 0.19, "least_direct_gap_with_spin_orbit_eV": 0.5, "dimensions_of_bonding": 3, "is_polar": true, "nearest_neighbours_Å": {"Zn–Sb": 2.74, "Ca–Sb": 3.14, "Ba–Sb": 3.47}, "neighbours": {"Ba": "6 Sb at 3.47 to 3.95 Å, 1 Zn at 3.94 Å and 1 Ca at 3.96 Å", "Ca": "6 Sb (5 at 3.14 to 3.19 and 1 at 3.67 Å), 4 Zn (2 at 3.21 and 2 at 3.67 Å), 2 Ca at 3.72 Å and 1 Ba at 3.96 Å", "Zn": "4 Sb (2 at 2.74, 1 at 2.82 and 1 at 2.83 Å), 4 Ca (2 at 3.21 and 2 at 3.67 Å) and 1 Ba at 3.94 Å", "Sb1": "2 Zn at 2.74 Å (116° apart), 2 Ca at 3.14 and 3.67 Å and 4 Ba (2 at 3.47, 1 at 3.58 and 1 at 3.95 Å)", "Sb2": "2 Zn at 2.82 and 2.83 Å (119° apart), 4 Ca (2 at 3.15 and 2 at 3.19 Å) and 2 Ba at 3.49 Å"}, "lowest_mixture_of_other_formulas": [{"formula": "Ba2ZnSb2", "space_group": "Ibam", "share_of_atoms": 0.5, "formation_energy_eV_per_atom": -1.075, "structure_is_from": "the Materials Project"}, {"formula": "Ca2ZnSb2", "space_group": "Pnma", "share_of_atoms": 0.5, "formation_energy_eV_per_atom": -0.956, "structure_is_by_analogy": true}], "energy_above_that_mixture_meV_per_atom": -27}, "structure": {"cell": {"a": 4.639, "b": 18.239, "c": 7.35}, "sites": [["Ba", "4a", 0, 0.2018, 0], ["Ca", "4a", 0, 0.0165, 0.2797], ["Zn", "4a", 0, 0.4121, 0.1242], ["Sb", "4a", 0, 0.1572, 0.5261], ["Sb", "4a", 0, 0.4409, 0.5009]], "relaxed_in": "r²SCAN+rVV10", "before_relaxation": {"source": "a guess, made by putting other elements into another crystal's structure, and relaxing or resizing it with learned potentials", "space_group": "Cmc2_1", "cell": {"a": 4.663, "b": 18.339, "c": 7.369}, "sites": [["Ba", "4a", 0, 0.2022, 0], ["Ca", "4a", 0, 0.0153, 0.2722], ["Zn", "4a", 0, 0.4129, 0.1131], ["Sb", "4a", 0, 0.1566, 0.5198], ["Sb", "4a", 0, 0.4401, 0.4929]]}}, "notes_on_the_results": {"notes": ["With a gap as narrow as this crystal's, r²SCAN+rVV10 can put the wrong valley lowest, as it does in Ge.", "The relaxed crystal is itself among the listed phases, one built by analogy with a form of BaCaZnP₂.", "No moments survive from a start with parallel spins.", "The band gap is indirect, from Γ to the zone-boundary point k = (0, 1, 0). The least direct gap lies at the zone-boundary point k = (0, 1, 0). Here k is in the reciprocal axes of the conventional cell.", "In r²SCAN+rVV10, a gap as narrow as this crystal's is often half the real one, or less."]}, "run_times": {"relaxation_and_ground_state": ["The learned potential PET-MAD, first guess at the structure, which DFT may not use (10 atoms): 11 s on 4 vCPUs (AMD EPYC).", "r²SCAN+rVV10 single point, 6 runs (10 atoms): from 10 s (48 k-points, light settings) to 37 s (160 k-points) on 4 vCPUs (AMD EPYC), summing to 2.2 min.", "r²SCAN+rVV10 relaxation (10 atoms, 60 k-points, 5 steps): 10 s on 16 vCPUs (AMD EPYC).", "r²SCAN+rVV10 single point with band energies (10 atoms, 120 k-points, bands at 102 k-points): 19 s on 16 vCPUs (AMD EPYC).", "r²SCAN+rVV10 single point with band energies (10 atoms, 120 k-points, bands at 18 k-points): 32 s on 4 vCPUs (AMD EPYC).", "r²SCAN+rVV10+SOC single point with band energies, 2 runs (10 atoms, 48 k-points): 19 s (bands at 11 k-points) and 27 s (with a search for the band edges over many further k-points) on 16 vCPUs (AMD EPYC).", "Together these used 32 vCPU-minutes."]}}